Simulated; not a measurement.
{"formula": "K3NpPu3S8", "space_group": "R-3m", "property": "electric field gradients and quadrupole couplings", "method": {"name": "r²SCAN+rVV10", "program": "dft", "known_error": "In our tests on 74 crystals, none a known magnet or with a U, 83 quadrupole couplings lay typically 10% from the measured ones, but small ones can be far off, and in four salts with nearly degenerate d orbitals Fe's Mössbauer splittings were mostly 1.6 to 3 times too large."}, "notes": ["The gradients are for atoms at rest. Vzz is the tensor's principal value of largest size. A coupling is the size of eQVzz/h, for the isotope's tabulated quadrupole moment Q (Stone, IAEA, INDC(NDS)-0833, 2021). A site's number counts its element's sites in the structure's order.", "Spin–orbit coupling is left out, which can move the gradients at and beside Np and Pu. In our tests it moved some heavy elements' by next to nothing, and Bi's in Bi₂Se₃ by over half.", "The gradients are those of the magnetic state, whose order, uneven filling of the orbitals or slight distortion can give a site a gradient or an asymmetry that the structure's symmetry forbids. Where it makes a site's atoms differ, the largest is given. An NQR line leaves out the hyperfine field of that order, which would split it.", "The remaining notes are on the crystal's structure and ground state.", "A partly filled 5f shell has several states in r²SCAN, and a calculation can end in one that is up to 0.1 eV per atom above the lowest, with another gap and another ranking of the magnetic orders.", "The ground state's moments on neptunium and plutonium are the spins alone, without the orbital moments that spin–orbit coupling brings. The real moments on neptunium and plutonium, and their order, may be quite different, or they may vanish.", "r²SCAN puts the filled 5f levels of neptunium and plutonium too high and the empty ones too low, so the real gap may be much wider than r²SCAN's.", "With spin–orbit coupling a gap in r²SCAN+rVV10 is usually too narrow, so it needn't be nearer the real one than the gap without.", "r²SCAN+rVV10 can choose the wrong magnetic order, or give one to a crystal that really has none."], "caution": "The crystal's structure or ground state is in some doubt; see the notes after the results.", "structure": {"cell": {"a": 8.207, "c": 21.852}, "sites": [["K", "9d", 0.5, 0, 0.5], ["Np", "3a", 0, 0, 0], ["Pu", "9e", 0.5, 0, 0], ["S", "6c", 0, 0, 0.2653], ["S", "18h", 0.1616, 0.8384, 0.0661]], "relaxed_in": "r²SCAN+rVV10", "starting_structure": "a calculated one from the Alexandria database"}, "values": {"sites": {"K": {"Vzz_1e21_V_per_m2": -1.51, "asymmetry": 0.27, "Vzz_axis": "along c", "isotope": "39K", "quadrupole_coupling_size_MHz": 2.21, "highest_NQR_line_MHz": 1.12}, "Np": {"Vzz_1e21_V_per_m2": null}, "Pu": {"Vzz_1e21_V_per_m2": null}, "S1": {"Vzz_1e21_V_per_m2": 0.43, "asymmetry": 0.0, "isotope": "33S", "quadrupole_coupling_size_MHz": 0.72, "highest_NQR_line_MHz": 0.36}, "S2": {"Vzz_1e21_V_per_m2": 0.55, "asymmetry": 0.02, "isotope": "33S", "quadrupole_coupling_size_MHz": 0.921, "highest_NQR_line_MHz": 0.46}}}, "ground_state": {"method": "r²SCAN+rVV10", "program": "dft", "energy_above_hull_meV_per_atom": 8, "magnetic_order": "ferromagnetic", "kind_of_order_is_decided_in_this_method": false}, "notes_on_the_results": {"notes": ["In 10²¹ V/m², Vzz comes out as +18.4 (asymmetry 0.00) at Np and +20.1 (asymmetry 0.05) at Pu. That isn't given as a value, since the f shell may be partly filled, and this calculation can't be relied on for which of its orbitals are filled.", "The remaining notes are on the crystal's structure and ground state.", "The magnetic order is undecided, since the states that were compared may fill their orbitals differently."]}, "run_times": {"this_property": ["r²SCAN+rVV10 single point with electric field gradients (15 atoms, 98 k-points, spin-polarised): 63 s on 16 vCPUs (Intel Xeon)."]}}